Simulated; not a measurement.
{"material": "monolayer InSe on Ca₂N", "family": "contacts to monolayer semiconductors", "design": {"channel": "InSe", "contact": "Ca2N", "face": null}, "system": "monolayer InSe on Ca₂N", "channel": "InSe", "contact": "Ca₂N", "contact_structure": "rhombohedral", "contact_face": "(0001)", "method": "One unstrained sheet on a slab of the contact, relaxed in r²SCAN+rVV10 by our DFT code, with 0.1 eV of Gaussian smearing, from a structure that the learned potential PET-MAD had chosen and relaxed. The free sheet's HSE06 band edges, with spin–orbit shifts from r²SCAN in VASP, are placed by the electrostatic potential at the sheet's innermost atoms. The values are the cells' weighted mean.", "check_against_measurements": {"summary": "Against published spectra of 18 monolayers on clean conductors (such as those of Bruix et al.), hole barriers were 0.20 eV off (root mean square, and 0.64 at worst), and the change from one channel to another 0.13 eV off, while three monolayer transistors' electron barriers (Xing et al. and Liu et al.) were 0.16 to 0.63 eV under the calculated ones. The change from one contact to another is much less sure: in those spectra it was 0.23 eV off, no better than predicting no change (0.20), and in devices, mostly of thicker flakes that were calculated as one sheet, it was 0.34 eV off against 0.42, a gain that rests on one laboratory's series, with only 5 of 14 large calculated changes measured at half their size or more. One more measured contact gave no result, as its relaxation didn't settle. A later comparison, with one spectrum each of MoSSe, WSSe, PtTe₂, phosphorene, arsenene and PbI₂ (such as that of Sakano et al.), was worse: their hole barriers were 0.38 eV off (0.73 for phosphorene), and a change of channel 0.41 eV, against 0.73 for predicting none. Beyond those, only the dichalcogenides of Mo and W, PtSe₂, InSe and GaSe were compared. The other properties, the metallic compounds and most of the other contacts weren't.", "properties": {"electron barrier": {"bar": "missed, with an error of 0.23 eV in a change of contact in spectra, against 0.20 for predicting no change, though it met the bar in devices and, over all the spectra, for a change of channel", "least_change_taken_as_resolved": "0.45 eV"}, "hole barrier": {"bar": "missed, with an error of 0.23 eV in a change of contact in spectra, against 0.20 for predicting no change, though it met the bar in devices and, over all the spectra, for a change of channel", "least_change_taken_as_resolved": "0.45 eV"}}, "failed": {"a barrier's change between two contacts, against spectra": "an error in a change of 0.23 eV, against a bar of 0.40 and 0.20 for predicting no change, though it beat that against devices"}}, "limits": "This is an ideal, clean and static contact to an undoped sheet, unlike a metal that is evaporated straight onto one. The free sheet's edges are moved rigidly, which leaves out the contact's screening of the gap and the mixing of their states. Barriers read from transistors can be far lower. Only pure Fe, Co and Ni have spin, and no charge density wave is looked for, though a contact's free top layer can relax into one. The sheet can shift one thin slab's work function by up to about 0.3 eV.", "caution": "Some of these results are doubtful; see the notes after them.", "definitions": "The electron barrier is the sheet's conduction edge less the Fermi level, and the hole barrier the Fermi level less its valence edge. The spacing is between the two facing planes of atoms. The work of separation parts the two without letting either relax.", "free_sheet": {"structure": "GaSe type", "lattice_A": [4.007, 4.007], "ionisation_energy_eV": 6.473, "electron_affinity_eV": 4.061}, "values": {"electron_barrier_eV": 0.348, "hole_barrier_eV": 2.064, "work_function_of_slab_underside_eV": 3.593, "vacuum_level_change_on_adding_sheet_eV": 0.954, "rigid_work_of_separation_J_per_m2": 2.524, "spacing_between_outer_planes_A": 2.406}, "cells": [{"contact_thickness": "2 layers", "contact_strains": [-0.0129, -0.0129], "area_A2": 97.34, "weight": 0.408, "values": {"electron_barrier_eV": 0.352, "hole_barrier_eV": 2.06, "work_function_of_slab_underside_eV": 3.633, "vacuum_level_change_on_adding_sheet_eV": 0.893, "rigid_work_of_separation_J_per_m2": 2.576, "spacing_between_outer_planes_A": 2.402}, "largest_force_eV_per_A": 0.011, "structure_from_learned_potential": {"cell_A": [[-2.004, 10.411, 0.0], [-8.014, -6.941, 0.0], [0.0, 0.0, 30.959]], "symbols": ["In", "In", "Se", "Se", "In", "In", "Se", "Se", "In", "In", "Se", "Se", "In", "In", "Se", "Se", "In", "In", "Se", "Se", "In", "In", "Se", "Se", "In", "In", "Se", "Se", "Ca", "Ca", "Ca", "Ca", "Ca", "Ca", "Ca", "Ca", "Ca", "N", "N", "N", "N", "N", "N", "N", "N", "N", "Ca", "Ca", "Ca", "Ca", "Ca", "Ca", "Ca", "Ca", "Ca", "Ca", "Ca", "Ca", "Ca", "Ca", "Ca", "Ca", "Ca", "Ca", "N", "N", "N", "N", "N", "N", "N", "N", "N", "Ca", "Ca", "Ca", "Ca", "Ca", "Ca", "Ca", "Ca", "Ca"], "positions_A": [[-14.624, -0.747, 22.447], [-13.675, -0.858, 19.831], [-14.469, 1.441, 23.959], [-14.514, 1.196, 18.279], [-16.364, 2.739, 22.589], [-16.674, 1.942, 19.895], [-16.611, 5.068, 23.866], [-17.011, 4.117, 18.344], [-12.564, 2.549, 22.558], [-12.683, 2.551, 19.74], [-12.642, 4.94, 23.678], [-12.826, 4.863, 18.589], [-14.659, 6.151, 22.473], [-15.068, 5.507, 19.736], [-14.472, 8.499, 23.599], [-16.004, 7.494, 18.161], [-8.496, 2.704, 22.383], [-8.452, 2.981, 19.448], [-8.605, 4.993, 23.679], [-9.26, 5.207, 18.058], [-10.652, 6.175, 22.448], [-10.501, 6.8, 19.729], [-10.403, 8.43, 23.847], [-11.99, 8.196, 17.977], [-12.274, 9.612, 22.475], [-12.914, 9.811, 19.792], [-12.456, 11.955, 23.735], [-12.602, 12.032, 18.277], [-1.302, 6.818, 15.988], [-3.995, 4.457, 15.868], [-0.652, 3.292, 15.845], [-6.658, 2.218, 15.824], [-3.348, 1.021, 15.777], [-0.001, -0.084, 15.844], [-6.006, -1.248, 15.897], [-4.645, 7.994, 15.904], [-7.322, 5.661, 15.862], [-2.667, 2.932, 14.561], [-5.341, 0.645, 14.588], [-2.003, -0.514, 14.609], [-7.987, -1.668, 14.658], [-4.656, -2.812, 14.612], [-3.327, 6.433, 14.686], [-7.33, -5.14, 14.487], [-5.993, 4.121, 14.517], [-8.67, 1.816, 14.648], [-1.981, 4.907, 13.413], [-4.67, 2.581, 13.295], [-1.321, 1.412, 13.294], [-7.359, 0.256, 13.392], [-4.006, -0.916, 13.347], [-2.647, 8.342, 13.413], [-6.654, -3.189, 13.358], [-5.314, 6.064, 13.374], [-8.001, 3.734, 13.315], [-8.682, 1.928, 9.528], [-3.339, 6.555, 9.528], [-8.014, -1.542, 9.528], [-6.011, 4.242, 9.528], [-2.671, 3.085, 9.528], [-7.346, -5.013, 9.528], [-5.343, 0.771, 9.528], [-2.004, -0.386, 9.528], [-4.675, -2.699, 9.528], [-2.004, 5.013, 8.227], [-4.675, 2.699, 8.227], [-1.336, 1.542, 8.227], [-7.346, 0.386, 8.227], [-4.007, -0.771, 8.227], [-2.671, 8.483, 8.227], [-6.679, -3.085, 8.227], [-5.343, 6.169, 8.227], [-8.014, 3.856, 8.227], [-1.336, 6.941, 7.0], [-4.007, 4.627, 7.0], [-0.668, 3.47, 7.0], [-6.679, 2.314, 7.0], [-3.339, 1.157, 7.0], [0.0, 0.0, 7.0], [-6.011, -1.157, 7.0], [-4.675, 8.097, 7.0], [-7.346, 5.784, 7.0]]}, "structure_after_dft": {"cell_A": [[-2.004, 10.411, 0.0], [-8.014, -6.941, 0.0], [0.0, 0.0, 30.959]], "symbols": ["In", "In", "Se", "Se", "In", "In", "Se", "Se", "In", "In", "Se", "Se", "In", "In", "Se", "Se", "In", "In", "Se", "Se", "In", "In", "Se", "Se", "In", "In", "Se", "Se", "Ca", "Ca", "Ca", "Ca", "Ca", "Ca", "Ca", "Ca", "Ca", "N", "N", "N", "N", "N", "N", "N", "N", "N", "Ca", "Ca", "Ca", "Ca", "Ca", "Ca", "Ca", "Ca", "Ca", "Ca", "Ca", "Ca", "Ca", "Ca", "Ca", "Ca", "Ca", "Ca", "N", "N", "N", "N", "N", "N", "N", "N", "N", "Ca", "Ca", "Ca", "Ca", "Ca", "Ca", "Ca", "Ca", "Ca"], "positions_A": [[-14.691, -0.834, 22.447], [-13.709, -0.84, 19.846], [-14.499, 1.357, 23.927], [-14.536, 1.248, 18.34], [-16.402, 2.688, 22.629], [-16.706, 1.976, 19.938], [-16.669, 5.022, 23.864], [-17.0, 4.143, 18.375], [-12.6, 2.492, 22.541], [-12.689, 2.604, 19.746], [-12.695, 4.878, 23.665], [-12.796, 4.913, 18.608], [-14.719, 6.05, 22.452], [-15.058, 5.54, 19.702], [-14.507, 8.411, 23.529], [-15.935, 7.539, 18.138], [-8.569, 2.638, 22.372], [-8.46, 2.987, 19.465], [-8.66, 4.931, 23.691], [-9.229, 5.241, 18.055], [-10.695, 6.108, 22.453], [-10.484, 6.78, 19.755], [-10.443, 8.366, 23.859], [-11.956, 8.239, 18.001], [-12.297, 9.582, 22.504], [-12.929, 9.813, 19.819], [-12.523, 11.904, 23.758], [-12.63, 12.047, 18.308], [-1.29, 6.847, 15.971], [-3.964, 4.501, 15.851], [-0.628, 3.327, 15.836], [-6.635, 2.245, 15.822], [-3.319, 1.064, 15.777], [0.019, -0.062, 15.841], [-5.986, -1.221, 15.886], [-4.636, 8.022, 15.9], [-7.31, 5.678, 15.84], [-2.64, 2.968, 14.573], [-5.318, 0.678, 14.61], [-1.983, -0.483, 14.63], [-7.968, -1.636, 14.659], [-4.639, -2.783, 14.632], [-3.307, 6.469, 14.684], [-7.309, -5.113, 14.498], [-5.972, 4.149, 14.53], [-8.648, 1.845, 14.663], [-1.959, 4.936, 13.398], [-4.647, 2.611, 13.304], [-1.3, 1.44, 13.3], [-7.336, 0.289, 13.388], [-3.985, -0.884, 13.355], [-2.63, 8.376, 13.406], [-6.637, -3.163, 13.354], [-5.297, 6.092, 13.37], [-7.981, 3.759, 13.315], [-8.682, 1.928, 9.521], [-3.339, 6.555, 9.521], [-8.014, -1.542, 9.521], [-6.011, 4.242, 9.521], [-2.671, 3.085, 9.521], [-7.346, -5.013, 9.521], [-5.343, 0.771, 9.521], [-2.004, -0.386, 9.521], [-4.675, -2.699, 9.521], [-2.004, 5.013, 8.201], [-4.675, 2.699, 8.201], [-1.336, 1.542, 8.201], [-7.346, 0.386, 8.201], [-4.007, -0.771, 8.201], [-2.671, 8.483, 8.201], [-6.679, -3.085, 8.201], [-5.343, 6.169, 8.201], [-8.014, 3.856, 8.201], [-1.336, 6.941, 7.005], [-4.007, 4.627, 7.005], [-0.668, 3.47, 7.005], [-6.679, 2.314, 7.005], [-3.339, 1.157, 7.005], [0.0, 0.0, 7.005], [-6.011, -1.157, 7.005], [-4.675, 8.097, 7.005], [-7.346, 5.784, 7.005]]}}, {"contact_thickness": "2 layers", "contact_strains": [0.0089, 0.0089], "area_A2": 180.78, "weight": 0.592, "values": {"electron_barrier_eV": 0.346, "hole_barrier_eV": 2.066, "work_function_of_slab_underside_eV": 3.565, "vacuum_level_change_on_adding_sheet_eV": 0.997, "rigid_work_of_separation_J_per_m2": 2.489, "spacing_between_outer_planes_A": 2.408}, "largest_force_eV_per_A": 0.028, "structure_from_learned_potential": {"cell_A": [[-4.007, 13.881, 0.0], [-10.018, -10.411, 0.0], [0.0, 0.0, 30.96]], "symbols": ["In", "In", "Se", "Se", "In", "In", "Se", "Se", "In", "In", "Se", "Se", "In", "In", "Se", "Se", "In", "In", "Se", "Se", "In", "In", "Se", "Se", "In", "In", "Se", "Se", "In", "In", "Se", "Se", "In", "In", "Se", "Se", "In", "In", "Se", "Se", "In", "In", "Se", "Se", "In", "In", "Se", "Se", "In", "In", "Se", "Se", "Ca", "Ca", "Ca", "Ca", "Ca", "Ca", "Ca", "Ca", "Ca", "Ca", "Ca", "Ca", "Ca", "Ca", "Ca", "Ca", "N", "N", "N", "N", "N", "N", "N", "N", "N", "N", "N", "N", "N", "N", "N", "N", "Ca", "Ca", "Ca", "Ca", "Ca", "Ca", "Ca", "Ca", "Ca", "Ca", "Ca", "Ca", "Ca", "Ca", "Ca", "Ca", "Ca", "Ca", "Ca", "Ca", "Ca", "Ca", "Ca", "Ca", "Ca", "Ca", "Ca", "Ca", "Ca", "Ca", "Ca", "Ca", "N", "N", "N", "N", "N", "N", "N", "N", "N", "N", "N", "N", "N", "N", "N", "N", "Ca", "Ca", "Ca", "Ca", "Ca", "Ca", "Ca", "Ca", "Ca", "Ca", "Ca", "Ca", "Ca", "Ca", "Ca", "Ca"], "positions_A": [[-12.816, -7.226, 22.539], [-12.754, -7.487, 19.691], [-12.89, -4.944, 23.828], [-12.756, -5.233, 18.23], [-14.984, -4.002, 22.496], [-14.4, -3.79, 19.794], [-14.911, -1.488, 23.467], [-15.273, -0.688, 17.809], [-16.9, -0.243, 22.314], [-17.246, -0.035, 19.493], [-16.79, 2.136, 23.416], [-17.811, 2.133, 17.983], [-11.044, -3.779, 22.312], [-10.456, -3.899, 19.52], [-10.956, -1.47, 23.589], [-11.247, -1.716, 18.062], [-12.875, -0.21, 22.266], [-13.378, -1.198, 19.681], [-12.912, 2.013, 23.657], [-12.559, 2.027, 17.917], [-14.686, 3.482, 22.185], [-14.9, 2.251, 19.508], [-14.86, 5.586, 23.894], [-15.084, 4.904, 18.232], [-8.742, -0.578, 22.319], [-9.663, 0.071, 19.631], [-8.891, 1.883, 23.548], [-8.585, 2.826, 17.923], [-10.906, 3.146, 22.41], [-10.747, 2.801, 19.635], [-10.926, 5.515, 23.619], [-10.823, 5.377, 18.551], [-12.976, 6.724, 22.457], [-13.108, 6.128, 19.689], [-12.881, 9.098, 23.527], [-13.189, 8.08, 17.918], [-4.951, -0.277, 22.477], [-5.447, -0.109, 19.659], [-4.914, 2.086, 23.646], [-4.961, 2.234, 18.318], [-6.965, 3.222, 22.439], [-6.809, 3.75, 19.634], [-7.003, 5.438, 23.88], [-6.686, 6.141, 18.339], [-8.858, 6.719, 22.536], [-8.99, 6.937, 19.716], [-8.803, 9.031, 23.754], [-9.473, 9.224, 18.464], [-10.724, 10.296, 22.411], [-11.691, 10.678, 19.762], [-10.801, 12.469, 23.96], [-11.501, 12.99, 18.132], [-3.0, 10.35, 15.765], [-5.521, 7.72, 15.741], [-1.964, 6.886, 15.767], [-8.05, 5.074, 15.843], [-4.493, 4.274, 15.903], [-0.961, 3.458, 15.864], [-10.55, 2.555, 15.758], [-6.988, 1.6, 15.87], [-3.43, 0.794, 15.89], [0.053, -0.04, 15.745], [-9.487, -0.932, 15.75], [-5.915, -1.82, 15.787], [-2.461, -2.664, 15.666], [-8.455, -4.362, 15.655], [-4.958, -5.271, 15.656], [-7.544, -7.782, 15.759], [-3.996, 6.286, 14.593], [-6.499, 3.672, 14.634], [-2.992, 2.847, 14.652], [-8.998, 1.075, 14.54], [-5.446, 0.213, 14.596], [-1.958, -0.612, 14.53], [-11.503, -1.504, 14.477], [-7.97, -2.356, 14.493], [-4.467, -3.264, 14.462], [-4.979, 9.757, 14.381], [-10.498, -4.935, 14.476], [-6.975, -5.822, 14.472], [-7.502, 7.134, 14.521], [-9.495, -8.407, 14.53], [-10.031, 4.582, 14.538], [-12.51, 1.968, 14.412], [-3.479, 8.306, 13.275], [-5.995, 5.666, 13.363], [-2.507, 4.843, 13.362], [-8.488, 3.098, 13.361], [-4.976, 2.25, 13.423], [-1.496, 1.429, 13.358], [-11.001, 0.517, 13.27], [-7.461, -0.335, 13.323], [-3.964, -1.178, 13.298], [-4.467, 11.808, 13.234], [-10.008, -2.923, 13.249], [-6.471, -3.789, 13.228], [-6.97, 9.166, 13.221], [-9.024, -6.406, 13.261], [-9.495, 6.555, 13.278], [-12.006, 4.014, 13.27], [-12.522, 2.024, 9.49], [-5.009, 9.832, 9.49], [-11.52, -1.446, 9.49], [-7.513, 7.23, 9.49], [-4.007, 6.362, 9.49], [-10.519, -4.916, 9.49], [-10.018, 4.627, 9.49], [-6.512, 3.76, 9.49], [-3.005, 2.892, 9.49], [-9.517, -8.386, 9.49], [-9.016, 1.157, 9.49], [-5.51, 0.289, 9.49], [-2.004, -0.578, 9.49], [-8.014, -2.314, 9.49], [-4.508, -3.181, 9.49], [-7.012, -5.784, 9.49], [-3.506, 8.386, 8.196], [-6.011, 5.784, 8.196], [-2.504, 4.916, 8.196], [-8.515, 3.181, 8.196], [-5.009, 2.314, 8.196], [-1.503, 1.446, 8.196], [-11.02, 0.578, 8.196], [-7.513, -0.289, 8.196], [-4.007, -1.157, 8.196], [-4.508, 11.857, 8.196], [-10.018, -2.892, 8.196], [-6.512, -3.76, 8.196], [-7.012, 9.254, 8.196], [-9.016, -6.362, 8.196], [-9.517, 6.651, 8.196], [-12.021, 4.049, 8.196], [-3.005, 10.411, 7.0], [-5.51, 7.808, 7.0], [-2.004, 6.941, 7.0], [-8.014, 5.205, 7.0], [-4.508, 4.338, 7.0], [-1.002, 3.47, 7.0], [-10.519, 2.603, 7.0], [-7.012, 1.735, 7.0], [-3.506, 0.868, 7.0], [0.0, 0.0, 7.0], [-9.517, -0.868, 7.0], [-6.011, -1.735, 7.0], [-2.504, -2.603, 7.0], [-8.515, -4.338, 7.0], [-5.009, -5.205, 7.0], [-7.513, -7.808, 7.0]]}, "structure_after_dft": {"cell_A": [[-4.007, 13.881, 0.0], [-10.018, -10.411, 0.0], [0.0, 0.0, 30.96]], "symbols": ["In", "In", "Se", "Se", "In", "In", "Se", "Se", "In", "In", "Se", "Se", "In", "In", "Se", "Se", "In", "In", "Se", "Se", "In", "In", "Se", "Se", "In", "In", "Se", "Se", "In", "In", "Se", "Se", "In", "In", "Se", "Se", "In", "In", "Se", "Se", "In", "In", "Se", "Se", "In", "In", "Se", "Se", "In", "In", "Se", "Se", "Ca", "Ca", "Ca", "Ca", "Ca", "Ca", "Ca", "Ca", "Ca", "Ca", "Ca", "Ca", "Ca", "Ca", "Ca", "Ca", "N", "N", "N", "N", "N", "N", "N", "N", "N", "N", "N", "N", "N", "N", "N", "N", "Ca", "Ca", "Ca", "Ca", "Ca", "Ca", "Ca", "Ca", "Ca", "Ca", "Ca", "Ca", "Ca", "Ca", "Ca", "Ca", "Ca", "Ca", "Ca", "Ca", "Ca", "Ca", "Ca", "Ca", "Ca", "Ca", "Ca", "Ca", "Ca", "Ca", "Ca", "Ca", "N", "N", "N", "N", "N", "N", "N", "N", "N", "N", "N", "N", "N", "N", "N", "N", "Ca", "Ca", "Ca", "Ca", "Ca", "Ca", "Ca", "Ca", "Ca", "Ca", "Ca", "Ca", "Ca", "Ca", "Ca", "Ca"], "positions_A": [[-12.774, -7.211, 22.498], [-12.734, -7.44, 19.674], [-12.851, -4.932, 23.793], [-12.807, -5.186, 18.257], [-14.961, -3.978, 22.533], [-14.449, -3.789, 19.827], [-14.898, -1.435, 23.382], [-15.264, -0.709, 17.844], [-16.893, -0.179, 22.271], [-17.273, -0.074, 19.492], [-16.757, 2.226, 23.295], [-17.778, 2.121, 18.028], [-11.006, -3.752, 22.296], [-10.329, -3.894, 19.549], [-10.99, -1.461, 23.587], [-11.163, -1.721, 18.11], [-12.837, -0.144, 22.204], [-13.335, -1.242, 19.672], [-12.886, 2.034, 23.646], [-12.597, 2.011, 17.935], [-14.566, 3.589, 22.141], [-14.877, 2.191, 19.601], [-14.856, 5.641, 23.917], [-15.118, 4.87, 18.273], [-8.754, -0.586, 22.389], [-9.633, 0.006, 19.74], [-8.87, 1.92, 23.506], [-8.589, 2.788, 17.929], [-10.899, 3.194, 22.382], [-10.742, 2.678, 19.651], [-10.91, 5.554, 23.612], [-10.847, 5.337, 18.583], [-12.967, 6.764, 22.474], [-13.129, 6.065, 19.741], [-12.839, 9.144, 23.518], [-13.259, 8.06, 17.974], [-4.979, -0.234, 22.467], [-5.411, -0.115, 19.67], [-4.909, 2.148, 23.57], [-4.96, 2.244, 18.37], [-6.972, 3.28, 22.396], [-6.844, 3.727, 19.619], [-7.023, 5.485, 23.833], [-6.736, 6.142, 18.39], [-8.88, 6.79, 22.509], [-9.057, 6.913, 19.718], [-8.762, 9.085, 23.752], [-9.529, 9.21, 18.479], [-10.676, 10.387, 22.483], [-11.605, 10.702, 19.854], [-10.774, 12.542, 24.023], [-11.49, 12.981, 18.208], [-3.015, 10.359, 15.738], [-5.537, 7.731, 15.728], [-1.975, 6.889, 15.773], [-8.061, 5.069, 15.84], [-4.502, 4.275, 15.887], [-0.98, 3.439, 15.868], [-10.569, 2.552, 15.757], [-6.999, 1.615, 15.848], [-3.45, 0.785, 15.88], [0.027, -0.05, 15.741], [-9.491, -0.926, 15.747], [-5.929, -1.818, 15.798], [-2.472, -2.676, 15.668], [-8.48, -4.382, 15.689], [-4.986, -5.27, 15.663], [-7.556, -7.801, 15.773], [-4.01, 6.291, 14.608], [-6.511, 3.678, 14.636], [-3.007, 2.842, 14.659], [-9.01, 1.078, 14.552], [-5.465, 0.208, 14.61], [-1.977, -0.623, 14.545], [-11.513, -1.502, 14.497], [-7.981, -2.362, 14.542], [-4.482, -3.267, 14.488], [-4.999, 9.754, 14.389], [-10.515, -4.94, 14.513], [-6.999, -5.827, 14.507], [-7.521, 7.131, 14.55], [-9.514, -8.417, 14.561], [-10.049, 4.578, 14.561], [-12.527, 1.965, 14.416], [-3.49, 8.305, 13.278], [-6.013, 5.67, 13.36], [-2.516, 4.845, 13.365], [-8.506, 3.099, 13.354], [-4.989, 2.248, 13.41], [-1.51, 1.422, 13.356], [-11.01, 0.518, 13.271], [-7.472, -0.344, 13.328], [-3.982, -1.186, 13.304], [-4.488, 11.806, 13.229], [-10.015, -2.932, 13.274], [-6.49, -3.796, 13.252], [-6.991, 9.166, 13.222], [-9.04, -6.412, 13.285], [-9.518, 6.554, 13.298], [-12.024, 4.012, 13.28], [-12.522, 2.024, 9.486], [-5.009, 9.832, 9.486], [-11.52, -1.446, 9.486], [-7.513, 7.23, 9.486], [-4.007, 6.362, 9.486], [-10.519, -4.916, 9.486], [-10.018, 4.627, 9.486], [-6.512, 3.76, 9.486], [-3.005, 2.892, 9.486], [-9.517, -8.386, 9.486], [-9.016, 1.157, 9.486], [-5.51, 0.289, 9.486], [-2.004, -0.578, 9.486], [-8.014, -2.314, 9.486], [-4.508, -3.181, 9.486], [-7.012, -5.784, 9.486], [-3.506, 8.386, 8.162], [-6.011, 5.784, 8.162], [-2.504, 4.916, 8.162], [-8.515, 3.181, 8.162], [-5.009, 2.314, 8.162], [-1.503, 1.446, 8.162], [-11.02, 0.578, 8.162], [-7.513, -0.289, 8.162], [-4.007, -1.157, 8.162], [-4.508, 11.857, 8.162], [-10.018, -2.892, 8.162], [-6.512, -3.76, 8.162], [-7.012, 9.254, 8.162], [-9.016, -6.362, 8.162], [-9.517, 6.651, 8.162], [-12.021, 4.049, 8.162], [-3.005, 10.411, 7.001], [-5.51, 7.808, 7.001], [-2.004, 6.941, 7.001], [-8.014, 5.205, 7.001], [-4.508, 4.338, 7.001], [-1.002, 3.47, 7.001], [-10.519, 2.603, 7.001], [-7.012, 1.735, 7.001], [-3.506, 0.868, 7.001], [0.0, 0.0, 7.001], [-9.517, -0.868, 7.001], [-6.011, -1.735, 7.001], [-2.504, -2.603, 7.001], [-8.515, -4.338, 7.001], [-5.009, -5.205, 7.001], [-7.513, -7.808, 7.001]]}}], "notes_on_the_results": {"notes": ["in the first cell, the contact's top layer has distorted, by up to 0.11 Å, as in a charge density wave that fits this cell or by the sheet's pull, while the slab's bottom was held flat, so the barriers and the step in the vacuum level include any change that this makes in the contact", "in the first cell, the atoms of the sheet's lowest plane lie from 2.14 to 2.75 Å over the contact's top plane, and the barriers are means over places that differ by up to 0.30 eV", "in the second cell, the contact's top layer has distorted, by up to 0.15 Å, as in a charge density wave that fits this cell or by the sheet's pull, while the slab's bottom was held flat, so the barriers and the step in the vacuum level include any change that this makes in the contact", "in the second cell, the atoms of the sheet's lowest plane lie from 2.07 to 2.81 Å over the contact's top plane, and the barriers are means over places that differ by up to 0.55 eV", "a bond in the sheet has changed by over 10%, so the barriers only say where the free sheet's edges would lie"]}, "run_times": ["starting structure from the learned potential PET-MAD, 2 runs (82 to 148 atoms): 99 to 141 s each on 16 vCPUs (AMD EPYC).", "r²SCAN+rVV10 relaxation in our DFT code (82 atoms): 705 s on 16 vCPUs (Intel Xeon).", "r²SCAN+rVV10 single point in our DFT code (82 atoms): 287 s on 60 vCPUs (AMD EPYC).", "r²SCAN+rVV10 single points on the whole and its two parts in our DFT code (82 atoms): 364 s on 16 vCPUs (AMD EPYC).", "r²SCAN+rVV10 relaxation in our DFT code (148 atoms): 1,357 s on 60 vCPUs (AMD EPYC).", "r²SCAN+rVV10 single point in our DFT code (148 atoms): 1,233 s on 60 vCPUs (AMD EPYC).", "r²SCAN+rVV10 single points on the whole and its two parts in our DFT code (148 atoms): 823 s on 60 vCPUs (AMD EPYC)."]}